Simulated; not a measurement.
{"formula": "KBa2RhH8", "space_group": "P-3m1", "property": "spin–orbit splittings at the band edges", "method": {"name": "r²SCAN with spin–orbit coupling", "program": "dft", "known_error": "In our tests on 11 semiconductors with no atom heavier than tellurium, r²SCAN's split-off energies were typically 5% under the measured ones (in Carrier and Wei, arXiv:cond-mat/0403409), while its gaps are usually too narrow, and its spin splittings have had only one test against measurement (Sakano et al., arXiv:1205.3005)."}, "notes": ["The bands, and so the gap, were made self-consistent with spin–orbit coupling, with no atom moved.", "The crystal has an inversion, which with time reversal keeps every level twofold, so no band's spins are split.", "Coordinates of k are in the reciprocal axes of the conventional cell.", "The remaining notes are on the crystal's structure and ground state.", "The gap in r²SCAN is typically 20 to 30% too narrow, by our tests."], "structure": {"cell": {"a": 5.28, "c": 7.447}, "sites": [["K", "1a", 0, 0, 0], ["Ba", "2d", "1/3", "2/3", 0.2892], ["Rh", "1b", 0, 0, 0.5], ["H", "2d", "1/3", "2/3", 0.9334], ["H", "6i", 0.149, 0.851, 0.626]], "relaxed_in": "r²SCAN", "starting_structure": "a calculated one from the Alexandria database"}, "values": {"r²SCAN_gap_without_the_coupling_eV": 2.11, "r²SCAN_gap_with_the_coupling_eV": 2.11, "valence_top_at": "Γ", "conduction_bottom_at": "near k = (0, 0.41, 0.39)", "valence_spin_splitting_meV": 0, "valence_spin_splitting_coefficient_α_eV_Å": 0, "conduction_spin_splitting_meV": 0, "conduction_spin_splitting_coefficient_α_eV_Å": 0}, "ground_state": {"method": "r²SCAN", "program": "dft", "energy_above_hull_meV_per_atom": 42, "magnetic_order": "none"}, "notes_on_the_results": {"notes": ["Without the coupling, neither edge is a threefold level that lies clear of the other bands, so no split-off energy is given."]}, "run_times": {"this_property": ["r²SCAN+SOC single point with band energies (12 atoms, 75 k-points, with a search for the band edges over many further k-points): 11 s on 16 vCPUs (Intel Xeon)."]}}